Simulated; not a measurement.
{"formula": "SrCo2Ge2", "space_group": "I4/mmm", "property": "dilute substitutional solute", "of": {"solute": "P"}, "method": {"name": "r²SCAN supercell, relaxed in a fixed cell and corrected for its strain", "program": "dft", "known_error": "In pure non-magnetic metals, plain r²SCAN missed 22 measured heats of solution by 0.13 eV on average and up to 0.5, 32 changes of volume by 0.6 Å³ and up to 3.8, with transition metals' the worst, and 18 bindings with a vacancy by 0.07 eV and up to 0.2, and all three heats at saturation were 0.3 to 0.7 eV too high; no compound was checked; no magnet was checked in this functional."}, "notes": ["One atom of P took the place of one of Ge or Co or Sr in an antiferromagnetic supercell of 60 atoms that repeats every 10.7 Å, and the atoms were relaxed in the fixed cell. Each of three unlike sites was calculated.", "The remaining notes are on the crystal's structure and ground state.", "r²SCAN can give a metal moments that are too large, or that the real one lacks, and can choose the wrong order."], "caution": "The crystal's structure or ground state is in some doubt; see the notes after the results.", "structure": {"cell": {"a": 4.095, "c": 10.686}, "sites": [["Sr", "2a", 0, 0, 0], ["Co", "4d", 0, 0.5, 0.25], ["Ge", "4e", 0, 0, 0.3599]], "relaxed_in": "r²SCAN", "starting_structure": "a calculated one from the Materials Project"}, "values": {"replaces": "Ge", "heat_of_solution_from_its_element_eV": -1.5, "chemical_potential_of_the_replaced_atom_for_that_heat_from_its_element_eV": -0.37, "heat_of_solution_at_saturation_eV": 0.08, "change_of_volume_Å3_per_solute_atom": -3.5}, "ground_state": {"method": "r²SCAN", "program": "dft", "energy_above_hull_meV_per_atom": 0, "magnetic_order": "antiferromagnetic"}, "notes_on_the_results": {"notes": ["Its heat of solution on Ge is −1.50 eV, counted from black P (space group Cmce; measured enthalpies usually start from red P or else from white P, which lies higher), so dissolving it gives off heat. That is for the growth of the host that favours the solute most, with a chemical potential, counted from the element at 0 K, of −0.37 eV for Ge, in equilibrium with elemental Co and solid SrGe from the Materials Project. The heat would be 0.94 eV on Co and 1.53 eV on Sr, in the growth that favours each. So those differences needn't be site preferences. The P prefers the site of Ge to that of Co by 2.49 eV where the host is grown poorest in Ge, the site of Ge to that of Co by 2.24 eV where it is poorest in Co, and the site of Ge to that of Co by 2.33 eV where it is poorest in Sr. At saturation the heat on Ge is 0.08 eV, with chemical potentials, counted from the elements at 0 K, of −1.37 eV for P and −0.16 eV for Ge, in equilibrium with solid SrCo₂P₂ from the Materials Project. The higher the heat at saturation, the less dissolves.", "With the P on Ge, relaxing moves the nearest atoms: 4 Co by 0.07 Å inwards. The P ends 0.14 Å off the site, and as nearest neighbours has 4 Co at 2.22 Å. By the cell's stress and the host's bulk modulus, each atom of P would shrink the crystal by 3.5 Å³, or 20% of a mean atom's volume. The P has next to no moment.", "On Co the P would change the volume by +3.9 Å³, ends 0.63 Å off the site, and has 2 Co at 2.30 to 2.39 Å and 4 Ge at 2.30 to 2.64 Å. On Sr it would change the volume by −11.3 Å³, ends 1.32 Å off the site, and has 4 Co at 2.33 Å and 1 Ge at 2.69 Å.", "No site between the atoms was calculated. Each cell was relaxed again after the P had been pushed 0.3 Å off its place, so that no symmetry could hold it. That lowered the cell's energy by 0.26 eV for the lone P on Co and 2.18 eV for the lone P on Sr, and the results above are for those forms. A lower form may still have been missed. Zero-point motion and the entropy of vibrations are left out.", "The remaining notes are on the crystal's structure and ground state.", "In its magnetic order, a distortion strains the crystal by up to 0.3%, which is averaged out in the structure that is given."]}, "run_times": {"this_property": ["Choice of a supercell: 3 s on 16 vCPUs (AMD EPYC).", "r²SCAN single point, 8 runs (spin-polarised): from 34 s (10 atoms, 864 k-points) to 26 min (60 atoms, 144 k-points) on 16 vCPUs (AMD EPYC), summing to 68 min.", "r²SCAN relaxation in a fixed cell, 11 runs (60 atoms, 16 k-points, spin-polarised): from 78 s (4 steps) to 7.2 min (14 steps) on 16 vCPUs (AMD EPYC), summing to 35 min.", "Together these used 28 vCPU-hours.", "Its runs, timed or not, include those on the perfect crystal, but not any shared ones behind its elements' energies and its competing phases."]}}